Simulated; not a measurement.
{"formula": "ScNiIr", "space_group": "Imma", "property": "Mössbauer parameters", "of": {"nucleus": "193Ir"}, "method": {"name": "r²SCAN", "program": "dft", "known_error": "These runs use's own PAW data, which differ from the ground state's."}, "notes": ["Spin–orbit coupling is left out, which can move the gradients at and beside Ir. In our tests it moved some heavy elements' by next to nothing, and Bi's in Bi₂Se₃ by over half."], "structure": {"cell": {"a": 4.817, "b": 5.252, "c": 7.076}, "sites": [["Sc", "4e", 0, 0.25, 0.6214], ["Ni", "4c", 0.25, 0.25, 0.25], ["Ir", "4a", 0, 0, 0]], "relaxed_in": "r²SCAN", "starting_structure": "a calculated one from the Alexandria database"}, "values": {"sites": {"Ir": {"isomer_shift_mm_per_s": 1.53, "quadrupole_splitting_mm_per_s": -4.12, "Vzz_1e21_V_per_m2": -26.4, "asymmetry": 0.26, "Vzz_axis": "at 44° to its shortest bond (to Ni)"}}}, "ground_state": {"method": "r²SCAN", "program": "dft", "energy_above_hull_meV_per_atom": 20, "magnetic_order": "none"}, "notes_on_the_results": {"notes": ["The parameters are for atoms at rest. Velocities are for the γ ray of 73 keV. The splitting has the sign of eQVzz, for the ground level's tabulated quadrupole moment Q of +751 mb (Stone, IAEA, INDC(NDS)-0833, 2021).", "By Löwdin's projections in the DFT code, Ir's d orbitals hold 8.11 electrons, and dxy + dx²−y² − (dxz + dyz)/2 − dz² is +0.19, with z along the axis of Vzz. These counts move charge from anions to cations, so they compare only between sites with like neighbours, and to about 0.03 electron. A positive imbalance makes Vzz more positive, but uneven p orbitals, which aren't counted, often outweigh it.", "The isomer shift is against Ir metal, from the density at the nucleus by a straight line that is fitted to the measured shifts of 7 sites. So few sites make the known error itself unsure, and five of them are complex ions, which we calculated in salts of our own choice."]}, "run_times": {"this_property": ["r²SCAN single point with electric field gradients (6 atoms, 4,320 k-points): 64 s on 4 vCPUs (Intel Xeon).", "r²SCAN single point with electric field gradients on a coarser k-mesh as a check (6 atoms, 2,025 k-points): 50 s on 4 vCPUs (Intel Xeon).", "r²SCAN single point (6 atoms, 10×10×10 k-mesh): 24 s on 4 vCPUs (AMD EPYC).", "Together these used 9.2 vCPU-minutes."]}}